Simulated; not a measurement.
{"formula": "InVO4", "space_group": "C2/m", "property": "refractive index and optical absorption", "method": {"name": "r²SCAN by independent particles, moved to HSE06's gap, without excitons, local fields, phonons or spin–orbit coupling", "program": "dft", "known_error": "In our tests on 54 crystals with direct gaps over 1.2 eV, it missed the refractive index measured below the gap by 3% on average, while Abbe numbers were about a quarter too high, and absorption near the edge was often only half the measured."}, "notes": ["The onsets share the error of HSE06's gap. In our tests on 35 oxides of early transition metals to which it gave over 4 eV, HSE06's gap was always wider than the measured one, mostly an edge of absorption, by 1.0 eV on average.", "Coordinates of k are in the reciprocal axes of the conventional cell.", "The remaining notes are on the crystal's structure and ground state.", "A real form can lie above another if it is made at high pressure or temperature. DFT can also misrank two forms, as r²SCAN puts rutile above anatase, and hcp Co above bcc.", "In our tests on thirteen oxides of pentavalent V, the gap in r²SCAN was from 13% narrower than the measured one to 30% wider, and more often wider."], "structure": {"cell": {"a": 10.306, "b": 9.429, "c": 7.058, "beta": 104.82}, "sites": [["In", "4g", 0, 0.1875, 0], ["In", "4i", 0.2112, 0, 0.3684], ["V", "4h", 0, 0.252, 0.5], ["V", "4i", 0.2732, 0, 0.905], ["O", "4i", 0.1412, 0, 0.0388], ["O", "4i", 0.2066, 0, 0.6622], ["O", "8j", 0.0479, 0.1553, 0.313], ["O", "8j", 0.1324, 0.3498, 0.6078], ["O", "8j", 0.1402, 0.3512, 0.027]], "relaxed_in": "r²SCAN", "starting_structure": "a calculated one from the Materials Project"}, "values": {"refractive_index_at_long_wavelengths": 1.99, "electronic_permittivity": 3.95, "refractive_index_at_589_nm": 2.04, "refractive_index_at_589_nm_by_polarisation": {"at 37° from a": 1.98, "along b": 2.05, "at 52° from c": 2.09}, "birefringence_at_long_wavelengths": 0.097, "birefringence_at_589_nm": 0.106, "abbe_number": 27, "onset_of_direct_absorption_at_1_per_μm_eV": 4.83, "onset_above_band_gap_eV": 0.3, "onset_of_direct_absorption_at_10_per_μm_eV": 5.04, "direct_absorption_at_589_nm_per_μm": 0, "efficiency_of_an_ideal_solar_cell_0.5_μm_thick_by_direct_absorption_percent": 0.0}, "ground_state": {"method": "r²SCAN", "program": "dft", "energy_above_hull_meV_per_atom": 24, "magnetic_order": "none"}, "notes_on_the_results": {"notes": ["Every transition is moved up by 1.20 eV, which makes the least direct gap 4.66 eV, as in HSE06. The band gap in HSE06 is 4.53 eV, and without phonons nothing is absorbed between the two.", "The transition across r²SCAN's least direct gap, at a point near k = (0.89, 0, −0.61), is weak: its Kane energy 2|p|²/m is 0.03 eV, as a mean over polarisations. The first transition at that point whose mean Kane energy is 1 eV or more lies 2.12 eV higher.", "Some polarisation reaches 1 per μm at 4.70 eV, and at 4.95 eV all of them do, a spread of 0.25 eV.", "Up to 12 eV, the mean ε₂, smoothed, has a peak of 6.2 at 7.3 eV.", "The remaining notes are on the crystal's structure and ground state.", "The crystal lies 24 meV per atom above another structure of this formula, a measured one (COD 2106117) in space group Cmcm."]}, "run_times": {"this_property": ["HSE06 single point with band energies (24 atoms, 18 k-points, bands at 3 k-points): 55 s on 16 vCPUs (AMD EPYC).", "r²SCAN single point with independent-particle optics, 2 runs (24 atoms, 50 k-points): 38 s (1 k-point for the optics, 58 empty bands) and 8.2 min (92 empty bands) on 4 vCPUs (AMD EPYC).", "Together these used 50 vCPU-minutes."]}}